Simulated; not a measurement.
{"formula": "Sc2Au3", "space_group": "I4/mmm", "property": "plasma frequency and Fermi velocity", "method": {"name": "r²SCAN", "program": "The DFT code and BoltzTraP2 26.3.1", "known_error": "In our tests on 28 metals, its plasma frequencies missed the measured ones by 13% in the median and were mostly too high, most of all in the magnets Fe and FeSn, at 1.7 and 2.6 times the measured."}, "notes": ["BoltzTraP2 interpolated the bands from 212 irreducible k-points. The sums over the Fermi surface are at 300 K, without spin–orbit coupling. The plasma frequency is Drude's, unscreened. All electrons are taken to have one mean free path λ, which isn't calculated. Correlations that make electrons heavier are left out."], "structure": {"cell": {"a": 3.512, "c": 15.222}, "sites": [["Sc", "4e", 0, 0, 0.3916], ["Au", "2a", 0, 0, 0], ["Au", "4e", 0, 0, 0.1979]], "relaxed_in": "r²SCAN", "starting_structure": "a calculated one, made by putting other elements into a structure from the Materials Project or the Crystallography Open Database and relaxing it with the learned potential PET-OMat"}, "values": {"plasma_frequency_eV": 4.35, "rms_fermi_velocity_1e5_m_per_s": 5.46, "resistivity_times_mean_free_path_1e-16_ohm_m2": 14.8, "lowest_plasma_frequency_eV": 3.98, "highest_plasma_frequency_eV": 4.52, "resistivity_times_mean_free_path_along_best_axis_1e-16_ohm_m2": 14.1, "resistivity_times_mean_free_path_along_worst_axis_1e-16_ohm_m2": 16.7}, "ground_state": {"method": "r²SCAN", "program": "dft", "energy_above_hull_meV_per_atom": 10, "magnetic_order": "none"}, "notes_on_the_results": {"notes": ["The plasma frequency is 4.52 eV in the ab plane and 3.98 along c, with a root mean square of 4.35. On their own k-mesh, these sums have 0.46 states per eV and atom at the Fermi level.", "The resistivity times λ is 14.1 × 10⁻¹⁶ Ω m² in the ab plane and 16.7 along c, with a harmonic mean of 14.8.", "The remaining notes are on the crystal's structure and ground state.", "The crystal's relaxation began in space group Cmcm with 10 atoms in the primitive cell, and ended within 0.03 Å of the higher symmetry of space group I4/mmm."]}, "run_times": {"this_property": ["r²SCAN single point with band energies, 3 runs (5 atoms, 512 k-points): from 12 s (bands at 87 k-points) to 22 s (bands at 320 k-points) on 4 vCPUs (AMD EPYC), summing to 47 s.", "BoltzTraP2, band interpolation and Boltzmann transport, 2 runs (5 atoms, 3 bands): 7 s (87 irreducible k-points) and 7 s (212 irreducible k-points) on 4 vCPUs (AMD EPYC).", "Together these used 4.1 vCPU-minutes."]}}